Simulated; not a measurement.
{"formula": "TiS2", "space_group": "P-3m1", "property": "pair of antisites", "of": {"defect": "S and Ti on each other's sites", "ends_as": "another defect, in which an exchanged atom lies far from the site that it was given", "charge": 0}, "method": {"name": "r²SCAN+rVV10 supercell, relaxed in a fixed cell", "program": "dft", "known_error": "It wasn't checked against measurement; in seven tests a larger cell changed it by up to 0.34 eV, and may change it by more where the two atoms aren't neighbours or leave their sites."}, "notes": ["Two nearby atoms of unlike elements, from among S and Ti, were exchanged in a supercell of 72 atoms that repeats every 11.5 Å, and all atoms were relaxed in the fixed cell.", "This functional tends to spread electrons that may really be localised, with a distortion and a deep level, and no starting structure was made to localise one.", "Only the neutral defect was calculated, though in a crystal with a gap a charged one may cost less."], "caution": "The crystal's structure or ground state is in some doubt; see the notes after the results.", "structure": {"cell": {"a": 3.411, "c": 5.74}, "sites": [["Ti", "1a", 0, 0, 0], ["S", "2d", "1/3", "2/3", 0.2448]], "relaxed_in": "r²SCAN+rVV10", "starting_structure": "a measured one from the Crystallography Open Database"}, "values": {"energy_to_exchange_two_nearby_atoms_eV": 4.75}, "ground_state": {"method": "r²SCAN+rVV10", "program": "dft", "energy_above_hull_meV_per_atom": 0, "magnetic_order": "none"}, "notes_on_the_results": {"notes": ["The pair is S–Ti (2.42 Å), whose exchange takes 4.75 eV.", "The exchanged Ti ends 1.8 Å and the exchanged S ends 1.3 Å from the site that it was given, so the energy is that of what the swap turns into, and not of a plain pair of antisites. The distances that shorten by 0.4 Å or more, to under 3.6 Å, are 3 S–Ti from 3.53 to 2.30 Å and 3 Ti–Ti from 4.76 to 3.25 Å. Besides, 1 S and 1 Ti move by 1.3 to 1.8 Å.", "The exchanged atoms' moments: Ti +0.7 μB, against +0.0 on its own site. Each is counted in a sphere whose size follows the atom's shortest bond, so part of a change can come from that. It has a moment of 2.12 μB. The crystal's gap in r²SCAN+rVV10 is 0.13 eV, and the swap leaves 2.0 electrons in the conduction band or near it. Electrons or holes crowd the band of so small a cell, and an estimate of that, 0.07 eV, has been taken off the energy. Even so, the swap's energy can lie 0.5 eV from a lone one's.", "A learned potential (PET-OMat) gave DFT its first guess. It also pushed the atoms around this pair to look for other minima, and the lowest that it reached in that way led DFT to the form that counts. Also relaxed: the same pair from its first guess, 0.54 eV higher.", "The remaining notes are on the crystal's structure and ground state.", "In r²SCAN+rVV10, a gap as narrow as this crystal's is often half the real one, or less."]}, "run_times": {"this_property": ["The learned potential PET-OMat, relaxations of a supercell with an antisite pair (72 atoms, 1 defect position): 46 s on 16 vCPUs (AMD EPYC).", "r²SCAN+rVV10 relaxation in a fixed cell, 5 runs (72 atoms, 2×2×2 k-mesh): from 4.9 min (8 steps) to 22 min (spin-polarised, 9 steps) on 16 vCPUs (AMD EPYC), summing to 60 min.", "r²SCAN+rVV10 single point, 4 runs (72 atoms): from 99 s (2×2×2 k-mesh, spin-polarised) to 29 min (4×4×4 k-mesh, spin-polarised) on 16 vCPUs (AMD EPYC), summing to 36 min.", "r²SCAN+rVV10 single point, 2 runs (3 atoms): 3 s (192 k-points) and 4 s (1,536 k-points) on 4 vCPUs (AMD EPYC).", "Together these used 26 vCPU-hours.", "Its runs, timed or not, include those on the perfect crystal."]}}